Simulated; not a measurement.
{"formula": "CrC6O6", "space_group": "Pnma", "property": "relaxed structure and ground state", "method": {"name": "PBE0", "program": "dft", "in_general": "The crystal is relaxed with density functional theory in a plane-wave PAW code, using PBE0, a hybrid functional with a quarter of exact exchange, with spin. DFT starts from a learned potential's guess (PET-MAD or PET-OMat) where that lies near the starting structure, and from the starting structure too where the guess goes far. A few collinear magnetic orders are tried wherever a moment survives, and the relaxation keeps the starting symmetry unless such an order lowers it. All this is at 0 K, for perfectly ordered crystals, without zero-point energy, spin–orbit coupling, a Hubbard U or long-range dispersion forces. Here r²SCAN relaxes each crystal first and searches its magnetic orders. PBE0 then relaxes it again on a coarser k-mesh, and its energy is corrected to the usual mesh by the change that r²SCAN shows between the two. In HSE06, where we tested it, that leaves an error of about 2 meV per atom in an insulator, and up to 20 in a metal. Where both functionals give a crystal no moments and a gap of over 0.15 eV, and r²SCAN shows that the coarser mesh displaces its structure, that is corrected in the same way."}, "caution": "Some of these results are doubtful; see the notes after them.", "values": {"volume_Å3_per_atom": 19.07, "density_g_per_cm3": 1.47, "formation_energy_eV_per_atom": -0.702, "band_gap_eV": 5.76, "least_direct_gap_eV": 5.76, "magnetic_order": "none"}, "structure": {"cell": {"a": 12.603, "b": 11.683, "c": 6.733}, "sites": [["Cr", "4c", 0.1303, 0.25, 0.0494], ["C", "4c", 0.0479, 0.25, 0.8142], ["C", "4c", 0.2135, 0.25, 0.2831], ["C", "8d", 0.0412, 0.136, 0.1592], ["C", "8d", 0.2181, 0.1346, 0.9393], ["O", "4c", 0.2634, 0.25, 0.4237], ["O", "4c", 0.4991, 0.25, 0.8276], ["O", "8d", 0.0129, 0.5679, 0.7754], ["O", "8d", 0.2299, 0.565, 0.373]], "relaxed_in": "PBE0", "starting_structure": "a calculated one from the Materials Project", "before_relaxation": {"space_group": "Pnma", "cell": {"a": 11.506, "b": 10.864, "c": 6.204}, "sites": [["Cr", "4c", 0.1278, 0.25, 0.0609], ["C", "4c", 0.0393, 0.25, 0.804], ["C", "4c", 0.2177, 0.25, 0.3158], ["C", "8d", 0.0295, 0.1273, 0.1773], ["C", "8d", 0.224, 0.1256, 0.9426], ["O", "4c", 0.2726, 0.25, 0.4712], ["O", "4c", 0.4864, 0.25, 0.8535], ["O", "8d", 0.0311, 0.5528, 0.7538], ["O", "8d", 0.2192, 0.5491, 0.3697]]}}, "notes_on_the_results": {"notes": ["Relaxed CrC₆O₆: space group Pnma, 52 atoms in the primitive cell, 19.07 Å³ per atom, 1.47 g/cm³", "Neighbours: Cr has 6 C (4 at 1.89 and 2 at 1.90 Å) [CrC₆ octahedron]. C1, C2, C3 and C4 have 1 O at 1.14 Å and 1 Cr at 1.89 to 1.90 Å (O–C–Cr 179 to 180°). O1, O2, O3 and O4 have 1 C at 1.14 Å.", "The strongest bonds, judged by their lengths, form separate CrC₆O₆ groups, and the shortest contact between those is O–O at 3.43 Å.", "DFT ends in this structure both from the starting structure and from a learned potential's guess. Those two relaxations were in r²SCAN, from whose result PBE0 went on.", "Formation energy: −0.702 eV per atom, from antiferromagnetic bcc Cr (space group Im-3m), graphite (space group P6_3/mmc) and O₂ molecules.", "Magnetism: no moments. No lower state with moments came from a search in r²SCAN, or from a start with high spins in PBE0.", "r²SCAN had relaxed the crystal to 15.49 Å³ per atom.", "Band gap (PBE0): 5.76 eV, direct, at Γ. On this structure r²SCAN's gap is 4.12 eV, and direct."], "on_the_method": {"caveats": ["Its layers, chains or molecules are all but unbound in this functional, so its volume probably depends on where the relaxation stopped."]}}, "run_times": {"this_calculation": ["The learned potential PET-OMat, first guess at the structure, which DFT may not use (52 atoms): 15 s on 4 vCPUs (AMD EPYC).", "r²SCAN single point, 3 runs (52 atoms): from 14 s (54 k-points) to 17 s (16 k-points, spin-polarised) on 16 vCPUs (AMD EPYC), summing to 48 s.", "r²SCAN single point (52 atoms, 4 k-points): 17 s on 4 vCPUs (Intel Xeon).", "r²SCAN relaxation, 4 runs (52 atoms): from 11 s (12 k-points, 2 steps) to 23 s (12 k-points, 8 steps) on 16 vCPUs (AMD EPYC), summing to 64 s.", "PBE0 single point, 2 runs (52 atoms, 4 k-points): 31 s and 48 s (spin-polarised) on 16 vCPUs (AMD EPYC).", "PBE0 single point (52 atoms, 8 k-points): 18 s on 32 vCPUs (AMD EPYC).", "PBEsol+U single point (52 atoms, 4 k-points, spin-polarised): 18 s on 4 vCPUs (Intel Xeon).", "PBE0 single point (52 atoms, 4 k-points, spin-polarised): 3.9 min on 16 vCPUs (AMD EPYC).", "PBE0 relaxation, 2 runs (52 atoms, 4 k-points): 44 s (2 steps) and 1.8 min (10 steps) on 16 vCPUs (AMD EPYC).", "r²SCAN single point with band energies, 2 runs (52 atoms, 12 k-points): 11 s (bands at 4 k-points) and 55 s (bands at 46 k-points) on 16 vCPUs (Intel Xeon).", "Together these used 3.1 vCPU-hours."]}}